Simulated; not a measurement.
{"formula": "Mg2Ge2As3P", "space_group": "C2", "property": "band gap under pressure", "method": {"name": "r²SCAN, from cells of slightly less and more volume with the shape and atoms relaxed, at 0 K", "program": "dft", "known_error": "In our tests of r²SCAN on nine mostly stiff crystals without moments, the gap's dE/d ln V was on average 1.0 eV from the measured one and its dE/dP 7 meV per GPa, though a soft crystal's error per GPa can be many times that."}, "notes": ["The remaining notes are on the crystal's structure and ground state.", "The gap in r²SCAN is typically 20 to 30% too narrow, by our tests."], "caution": "Some of these results are doubtful; see the notes after them.", "structure": {"cell": {"a": 12.411, "b": 5.931, "c": 5.892, "beta": 117.86}, "sites": [["Mg", "4c", 0.1209, 0, 0.8637], ["Ge", "4c", 0.1235, 0.488, 0.3786], ["As", "2a", 0, 0.7149, 0], ["As", "4c", 0.2501, 0.7412, 0.727], ["P", "2b", 0, 0.2741, 0.5]], "relaxed_in": "r²SCAN", "starting_structure": "a calculated one from the Open Quantum Materials Database"}, "values": {"gap_slope_with_pressure_meV_per_GPa": null, "gap_slope_with_log_volume_eV": null, "least_direct_gap_slope_with_log_volume_eV": null, "hydrostatic_bulk_modulus_GPa": 62.1}, "ground_state": {"method": "r²SCAN", "program": "dft", "energy_above_hull_meV_per_atom": 12, "band_gap_eV": 1.46, "magnetic_order": "none"}, "notes_on_the_results": {"notes": ["With 2% less and more volume (steps of 0.02 in ln V), and the shape and atoms relaxed, the pressure changes by +1.29 and −1.19 GPa, which is a bulk modulus of 62.1 GPa. Each 1% of volume changes a by 0.40%, b by 0.27% and c by 0.29%, and the angles too.", "The r²SCAN gap changes by +100 meV when squeezed and by −123 meV when stretched. Those make no single slope. The squeezed side alone gives a dE/d ln V of −4.98 eV and the stretched side −6.15, and neither counts as a result.", "The least direct gap changes by +100 meV when squeezed and by −123 meV when stretched. Those make no single slope. The squeezed side alone gives a dE/d ln V of −4.98 eV and the stretched side −6.15, and neither counts as a result."]}, "run_times": {"this_property": ["r²SCAN relaxation in a fixed cell, 7 runs (8 atoms, 200 k-points): from 12 s (3 steps) to 20 s (4 steps) on 16 vCPUs (AMD EPYC), summing to 2.0 min.", "r²SCAN single point with band energies, 3 runs (8 atoms): from 17 s (60 k-points, bands at 49 k-points) to 19 s (60 k-points, bands at 64 k-points) on 4 vCPUs (AMD EPYC), summing to 53 s.", "Together these used 35 vCPU-minutes."]}}